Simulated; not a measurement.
{"formula": "Bi3CuO6", "space_group": "P2/m", "property": "spin–orbit splittings at the band edges", "method": {"name": "r²SCAN with spin–orbit coupling", "program": "dft", "known_error": "In our tests on 11 semiconductors with no atom heavier than tellurium, r²SCAN's split-off energies were typically 5% under the measured ones (in Carrier and Wei, arXiv:cond-mat/0403409), while its gaps are usually too narrow, and its spin splittings have had only one test against measurement (Sakano et al., arXiv:1205.3005)."}, "notes": ["The bands, and so the gap, were made self-consistent with spin–orbit coupling, with no atom moved.", "The crystal has an inversion, which with time reversal keeps every level twofold, so no band's spins are split.", "Coordinates of k are in the reciprocal axes of the conventional cell.", "The remaining notes are on the crystal's structure and ground state.", "r²SCAN binds monovalent Cu in oxides too weakly against divalent Cu and the metal, by about 0.1 eV for each Cu atom in our test against measurement. So it makes Cu₂O unstable against CuO and Cu, though the real one is stable.", "The ground state's two gaps alone don't show whether spin–orbit coupling has inverted the bands.", "r²SCAN puts Cu's and Ag's filled d levels too high, so such a compound's gap is typically 0.8 to 1.5 eV too narrow, and can close."], "caution": "Some of these results are doubtful; see the notes after them.", "structure": {"cell": {"a": 3.979, "b": 5.561, "c": 6.758, "beta": 102.42}, "sites": [["Bi", "1a", 0, 0, 0], ["Bi", "2n", 0.3716, 0.5, 0.7267], ["Cu", "1c", 0, 0, 0.5], ["O", "2j", 0.5, 0.2643, 0], ["O", "4o", 0.0799, 0.233, 0.3221]], "relaxed_in": "r²SCAN", "starting_structure": "a calculated one, made by putting other elements into a structure from the Materials Project or the Crystallography Open Database and relaxing it with the learned potential PET-OMat"}, "values": {"r²SCAN_gap_without_the_coupling_eV": 0.73, "r²SCAN_gap_with_the_coupling_eV": 0.71, "valence_top_at": "near k = (0.5, 0.17, 0)", "conduction_bottom_at": "near k = (0.5, 0.45, 0)", "valence_spin_splitting_meV": 0, "valence_spin_splitting_coefficient_α_eV_Å": 0, "conduction_spin_splitting_meV": 0, "conduction_spin_splitting_coefficient_α_eV_Å": 0}, "ground_state": {"method": "r²SCAN", "program": "dft", "energy_above_hull_meV_per_atom": 56, "magnetic_order": "none"}, "notes_on_the_results": {"notes": ["In so narrow a gap the coupling may have inverted the bands, which this calculation doesn't check.", "Without the coupling, neither edge is a threefold level that lies clear of the other bands, so no split-off energy is given.", "The remaining notes are on the crystal's structure and ground state.", "The crystal's relaxation began in space group P-1 with 10 atoms in the primitive cell, and ended within 0.03 Å of the higher symmetry of space group P2/m."]}, "run_times": {"this_property": ["r²SCAN+SOC single point with band energies (10 atoms, 108 k-points, with a search for the band edges): 1.8 min on 16 vCPUs (AMD EPYC)."]}}